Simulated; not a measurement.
{"formula": "EuRh2", "space_group": "Fd-3m", "property": "phonon-limited electrical resistivity", "method": {"name": "Harmonic phonons and their coupling to each spin's electrons by linear response in PBEsol, without spin–orbit coupling, and then the Boltzmann equation with the spins held in the ground state's order, whose result our own script scales to the converged plasma energies", "program": "dft", "known_error": "It leaves out magnons and disorder of the spins, and in our tests it gave 0.24 to 0.79 times the measured resistivities of seven magnets that are ordered at 300 K, and Fe's current a polarisation of 21%, against 77% measured in a film (arXiv:2412.20531), but no crystal in those tests has f electrons among its bands."}, "notes": ["The mesh of phonons stands for a supercell 13 Å wide.", "The current is shared between the spins by Ziman's formula, as if only phonons scattered, and no collision flipped a spin.", "Magnons and disorder of the spins are left out. They add to the resistivity and mix the two spins' currents, the more so the nearer the ordering temperature is, which isn't calculated here. PBEsol treats the f electrons of Eu as ordinary band electrons, which is wrong where they are nearly localised.", "A magnet's phonons are interpolated plainly, with no correction from the mesh for the Fermi surface, which can put λ a fifth or more off.", "These numbers are for spins that are held in order, which can itself make directions differ. If the real crystal orders only below 300 K, or not at all, then at 300 K its current isn't polarised, and any disordered moments may scatter more than the phonons do.", "It's in PBEsol since we don't run r²SCAN's linear response on magnets.", "The remaining notes are on the crystal's structure and ground state.", "r²SCAN puts Eu's filled 4f levels too high, which narrows the gap of a compound of divalent Eu or closes it, and its volume can be 5% too small. It also binds trivalent Eu too weakly, by about 0.6 eV for each Eu atom beyond its usual error, in our test against measurement.", "r²SCAN can give a metal moments that are too large, or that the real one lacks, and can choose the wrong order."], "caution": "Some of these results are doubtful; see the notes after them.", "structure": {"origin_choice": 2, "cell": {"a": 7.591}, "sites": [["Eu", "8a", 0.125, 0.125, 0.125], ["Rh", "16d", 0.5, 0.5, 0.5]], "relaxed_in": "r²SCAN", "starting_structure": "a measured one from the Crystallography Open Database"}, "values": {"resistivity_300K_microohm_cm": 26, "current_weighted_mean_free_path_300K_nm": 6.4, "currents_spin_polarisation_towards_the_majority_percent": -53, "carriers_by_spin": {"majority": {"plasma_energy_eV": 2.3, "states_at_fermi_level_per_eV_per_atom": 1.64, "electron_phonon_coupling_lambda": 0.43, "transport_electron_phonon_coupling": 0.53}, "minority": {"plasma_energy_eV": 3.3, "states_at_fermi_level_per_eV_per_atom": 0.24, "electron_phonon_coupling_lambda": 0.31, "transport_electron_phonon_coupling": 0.33}}}, "ground_state": {"method": "r²SCAN", "program": "dft", "energy_above_hull_meV_per_atom": 0, "magnetic_order": "ferromagnetic"}, "notes_on_the_results": {"notes": ["The values aren't for the structure given, but for the one to which it relaxes again in PBEsol, where its volume is 3.3% smaller. The moments within its atoms' spheres are 6% below the ground state's, and its net moment is 6.30 μB per formula unit, against the ground state's 6.23.", "Any mean free path isn't scaled to the converged plasma energies, and its convergence wasn't checked. With an eighth of the points on the mesh for the Fermi surface, the resistivity differs by 2%. For a spin that carries much of the current, the density of states on the mesh for the Fermi surface is 4% below the converged one, so λ is probably about as much too low. The phonons' own mesh wasn't refined. At q = (0.5, 0.5, 0.5) in the reciprocal axes of the cell that is given, where a distortion would double the primitive cell, the phonons are merely interpolated, so an instability there could be missed."]}, "run_times": {"this_property": ["PBEsol single point, 2 runs (6 atoms, spin-polarised): 6 s (5×5×5 k-mesh) and 8 s (1,024 k-points) on 4 vCPUs (Intel Xeon).", "PBEsol relaxation (6 atoms, 7×7×7 k-mesh, spin-polarised, 4 steps): 8 s on 4 vCPUs (Intel Xeon).", "PBEsol DFPT electron–phonon coupling with its ground state and Boltzmann resistivity (6 atoms, 432 k-points, 16-point q-mesh, 8,192-point fine k- and q-mesh, spin-polarised): 16 min on 60 vCPUs (Intel Xeon).", "Together these used 16 vCPU-hours."]}}